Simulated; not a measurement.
{"formula": "CaAg2Sn2", "space_group": "C2/m", "property": "orbital make-up of the electronic states", "method": {"name": "r²SCAN, with Löwdin's projections of the states", "program": "our DFT code", "known_error": "In our tests on 61 crystals, our DFT code and VASP agreed within 0.05 eV on a centre and 1 point on a share nine times in ten, but another choice of orbitals often changes a share by 10 to 60% of itself, and typically moves a centre by 0.1 eV, or by 0.3 for an early metal's d and 0.7 for a metal's p."}, "notes": ["Our DFT code projects the states on free atoms' orbitals, made orthogonal by Löwdin's method, and our own script averages over energy, so counts and shares are approximate.", "A shell's centre is the mean energy of the middle 80% of its filled states, over all its element's atoms, and its marks are the means around their 10% and 90% points. Its count includes its share of the bonds, so a formally empty shell has one too.", "Energies are from the Fermi level, and states are counted down to −12 eV, or −17 for Sn 5s and Sn 5p. A shell may have gaps between its marks, so its centre is a mean and needn't be a level. Weight in a distant band can pull a mark far out, and the centre too.", "Densities of states are of both spins, and are converged to about 5%, except beside narrow peaks and in dips. Those at the Fermi level are averaged over about 0.1 eV, so beside a steep edge they take in its tail.", "The rest of the states lies in shells that aren't named, such as most elements' outer s, or in no orbital, as between the atoms. Most metals' empty p shells aren't projected on, so their neighbours' counts and shares take in part of that weight.", "The empty d shell of Ca is projected on for the shares, and not for the counts.", "The d shell of Ca is wide enough to take in part of the neighbours' states, so its weight at the Fermi level can be too high.", "These states are calculated without spin–orbit coupling, which would split Sn 5p.", "The remaining notes are on the crystal's structure and ground state.", "r²SCAN puts grey tin, the reference for Sn, about 0.1 eV per atom too far below white tin, the metal (against the real difference in Mehl et al., arXiv:2010.07168). So a metal's formation energy can be about 0.1 eV too high for each Sn atom, as our fit to measured intermetallics also finds, with a wide scatter. That changes its energy above the hull only where elemental Sn is a competing phase."], "values": {"filled_shells": {"Ag 4d": {"electrons_per_atom": 9.8, "centre_eV": -4.99, "lower_mark_eV": -5.7, "upper_mark_eV": -4.0}, "Sn 5s": {"electrons_per_atom": 1.6, "centre_eV": -7.53, "lower_mark_eV": -9.3, "upper_mark_eV": -2.4}, "Sn 5p": {"electrons_per_atom": 3.4, "centre_eV": -2.49, "lower_mark_eV": -5.9, "upper_mark_eV": -0.4}}, "states_at_the_fermi_level_per_eV_per_atom": 0.34, "mean_states_per_eV_per_atom_in_ranges_from_the_fermi_level": {"−1.5 to 0 eV": 0.49, "−0.3 to 0 eV": 0.42, "0 to 0.3 eV": 0.28, "0 to 1.5 eV": 0.22}, "shares_at_the_fermi_level_percent": {"Sn 5p": 61, "Ca 3d": 16, "Ag 4d": 9, "Sn 5s": 5, "the rest": 9}, "states_at_the_fermi_level_per_eV_per_atom_of_its_element": {"Ca 3d": 0.27, "Ag 4d": 0.077, "Sn 5s": 0.04, "Sn 5p": 0.52}}, "structure": {"cell": {"a": 12.749, "b": 4.525, "c": 4.531, "beta": 110.46}, "sites": [["Ca", "2a", 0, 0, 0], ["Ag", "4i", 0.2503, 0, 0.7569], ["Sn", "4i", 0.3843, 0, 0.3884]], "relaxed_in": "r²SCAN", "starting_structure": "a guess, made by putting other elements into another crystal's structure, and relaxing or resizing it with learned potentials"}, "ground_state": {"method": "r²SCAN", "program": "our DFT code", "energy_above_hull_meV_per_atom": 40, "magnetic_order": "none"}, "notes_on_the_results": {"notes": ["Within 1.5 eV of the Fermi level the density of states, per eV and atom and averaged over about 0.1 eV, is highest (0.56) at −1.05 eV. It stays above half of that from −2.88 to +0.18 eV, which reaches beyond those 1.5 eV. Within 1.5 eV of the Fermi level it is lowest (0.18) at +1.10 eV.", "The remaining notes are on the crystal's structure and ground state.", "The crystal's structure is within 0.1 Å of space group I4/mmm."]}, "run_times": {"this_property": ["Our DFT code, r²SCAN single point with density of states, 2 runs (5 atoms, 9×9×9 k-mesh, 16×16×16 k-mesh for the density of states): 18 s each on 16 vCPUs (AMD EPYC).", "Of these, the runs added for the analysis of the shells (methods run: r²SCAN) used 4.8 vCPU-minutes.", "Of these, the runs added for the analysis of the Fermi level (methods run: r²SCAN) used 4.8 vCPU-minutes.", "A calculation may also rest on runs that weren't added for it."]}}